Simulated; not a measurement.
{"formula": "Ag2O(SO4)", "space_group": "C2/m", "property": "lattice thermal conductivity", "of": {"temperature_K": 300}, "method": {"name": "the phonons' Boltzmann equation by relaxation times, with three-phonon and isotope scattering but none by electrons, and wave-like tunnelling between branches, on forces from r²SCAN", "program": "The DFT code and phono3py 4.13, with our own scripts for the force constants", "known_error": "In our tests near 300 K, some in PBEsol, crystals that were too anharmonic for this method or had imaginary modes came out at 0.3 to 4 times the measured value."}, "notes": ["The crystal is taken as perfectly ordered, and any mixing of its elements on one kind of site, as in a solid solution, would usually lower the conductivity, and greatly if their masses differ widely.", "In r²SCAN the crystal has no gap, or one of under 0.1 eV. Heat that electrons carry, which is most of a good metal's, is left out, and so is their scattering of phonons. In our test, InAs, InSb and black phosphorus, whose calculated gaps are under 0.1 eV, came within 13% of their measured conductivities. Cu, TiC and θ-TaN came within 15% of the lattice's part in published calculations that have that scattering, but W was 4 times as high. Al was about 2 to 3.5 times as high as published even without it. TiN, HfN, TaC and NbC, which were checked for their high values, were 4 to 9 times as high as published lattice parts.", "An element's sites are numbered in the order in which the structure lists them.", "The supercells' electrons are smeared by 0.2 eV, which weakens any anomaly that comes from the Fermi surface.", "Wavevectors q are in the reciprocal axes of the conventional cell."], "caution": "Some of these results are doubtful; see the notes after them.", "structure": {"cell": {"a": 10.129, "b": 6.877, "c": 7.872, "beta": 121.15}, "sites": [["Ag", "4e", 0.25, 0.25, 0], ["Ag", "4i", 0.0937, 0, 0.2502], ["S", "4i", 0.4276, 0, 0.702], ["O", "4i", 0.1428, 0, 0.9879], ["O", "4i", 0.3382, 0, 0.7987], ["O", "4i", 0.3315, 0, 0.4847], ["O", "8j", 0.0285, 0.3211, 0.7579]], "relaxed_in": "r²SCAN", "starting_structure": "a calculated one from the Open Quantum Materials Database"}, "values": {"conductivity_W_per_m_K": null}, "ground_state": {"method": "r²SCAN", "program": "dft", "energy_above_hull_meV_per_atom": 89, "magnetic_order": "none"}, "notes_on_the_results": {"notes": ["The conductivity isn't settled, since the fitted force constants give imaginary phonons, among them one of 6i cm⁻¹ at q = (1/3, 0, −1/3) (in the Brillouin zone of C2/m), moving the atoms mostly along b, with 67% of its kinetic energy on Ag (36% on Ag2 and 31% on Ag1) and 25% on O (10% on O4), which may be the fit's error or a real instability.", "With the imaginary modes simply left out, phono3py gives 1.0 W/(m K) at 300 K, as a mean over directions, with principal values from 0.48 to 1.6. That is by relaxation times and tunnelling, and without four-phonon scattering. It may be far off, and counts as no value. In our test in DFT, five real crystals with modes of up to 110i cm⁻¹ came out at 0.3 to 1.9 times their measured conductivities.", "A separate calculation of its harmonic spectrum, by frozen waves, found no imaginary mode at its own wavevectors.", "The remaining notes are on the crystal's structure and ground state.", "In r²SCAN, a gap as narrow as this crystal's is often half the real one, or less."]}, "run_times": {"this_property": ["Drawing of randomly displaced supercells: 2 s on 4 vCPUs (Intel Xeon).", "r²SCAN single point, 90 runs: from 15 s (48 atoms, 32 k-points) to 3.1 min (80 atoms, 60 k-points) on 16 vCPUs, summing to 75 min.", "phono3py, harmonic phonons, after a fit of force constants to given forces (16 atoms, 490 q-points): 90 s on 16 vCPUs (AMD EPYC).", "phono3py, phonon Boltzmann transport by relaxation times with three-phonon scattering, after a fit of force constants to given forces (16 atoms, 490 q-points): 3.9 min on 16 vCPUs (AMD EPYC).", "Together these used 22 vCPU-hours."]}}